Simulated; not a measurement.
{"series": "C in place of Si at the grain boundaries of CoSi2 (fluorite)", "what_changes": "the boundary", "about": "These values are gathered from the members' own records, and the series may have further members that aren't given here. A pair of members is compared in the methods that have both. The methods disagree on it if two put it in opposite orders, each by more than any stated margin, and it's otherwise too close to tell if one is within that margin. Signs are counted likewise. A percentage is null where the mean size is within the margin. Agreement between methods doesn't show that they're right.", "quantities": [{"quantity": "segregation energy, in eV: the guest's lowest form at the boundary less its lowest in the bulk, so negative where it's bound", "methods_and_checks": ["r²SCAN relaxations, from a learned potential's search, with the other methods as single points on those structures, scaled to their own lattices. They're at 0 K, with one guest in a small periodic cell. A guest is kept to its named sort of site, in the bulk too, though it may prefer another. In our tests on 6 cases in conducting compounds, twice the area moved the lowest segregation energy by 0.03 eV on average (3% of the mean size, and at most 0.05 eV), and the change in the work of separation by 0.02 eV on average (2% of the mean size, and at most 0.03 eV). Harder searches on other potentials found a form over 0.05 eV lower, in the bulk or at the boundary, in 1 of 20 random cases, and on the faces in 1 of 20. The wider cells were of NiAl, RuAl and TiN, the searches were in those, ZrN and TaN, and neither had a silicide or an antisite. Too few measurements could be compared to pass or fail our segregation energies in conducting compounds. Against the only one, a loosely measured free energy in NiAl, r²SCAN bound the guest too strongly, by 438% of the measured size."], "members": [{"member": "Σ3 (112)[1-10] symmetric tilt boundary", "r²SCAN": -0.88, "PBEsol": -0.85, "RPBE": -0.68}, {"member": "Σ9 (221)[1-10] symmetric tilt boundary", "r²SCAN": -1.24, "PBEsol": -1.2, "RPBE": -1.1}, {"member": "Σ11 (113)[1-10] symmetric tilt boundary", "r²SCAN": -1.4, "PBEsol": -1.26, "RPBE": -1.18}, {"member": "Σ5 (310)[001] symmetric tilt boundary", "r²SCAN": -2.13, "PBEsol": -1.83, "RPBE": -1.74}], "agreement": {"margin": 0.05, "all methods": {"on_each_member's_sign": {"agree": 4, "disagree": 0}, "on_each_pair's_order": {"agree": 6, "disagree": 0}}, "PBEsol against r²SCAN": {"on_each_member's_sign": {"agree": 4, "disagree": 0}, "on_each_pair's_order": {"agree": 6, "disagree": 0}, "mean_difference": 0.127, "mean_absolute_difference_as_percent_of_the_mean_size": 9.0, "mean_absolute_difference_in_changes_between_members_as_percent_of_their_mean_size": 23.3}, "RPBE against r²SCAN": {"on_each_member's_sign": {"agree": 4, "disagree": 0}, "on_each_pair's_order": {"agree": 6, "disagree": 0}, "mean_difference": 0.237, "mean_absolute_difference_as_percent_of_the_mean_size": 16.8, "mean_absolute_difference_in_changes_between_members_as_percent_of_their_mean_size": 19.7}}}, {"quantity": "change in the ideal work of separation, in eV for each guest, when the boundary is parted into two free faces, with the guest in its lowest form on or just under either face", "methods_and_checks": ["r²SCAN relaxations, from a learned potential's search, with the other methods as single points on those structures, scaled to their own lattices. They're at 0 K, with one guest in a small periodic cell. A guest is kept to its named sort of site, in the bulk too, though it may prefer another. In our tests on 6 cases in conducting compounds, twice the area moved the lowest segregation energy by 0.03 eV on average (3% of the mean size, and at most 0.05 eV), and the change in the work of separation by 0.02 eV on average (2% of the mean size, and at most 0.03 eV). Harder searches on other potentials found a form over 0.05 eV lower, in the bulk or at the boundary, in 1 of 20 random cases, and on the faces in 1 of 20. The wider cells were of NiAl, RuAl and TiN, the searches were in those, ZrN and TaN, and neither had a silicide or an antisite. Too few measurements could be compared to pass or fail our changes to cohesion in conducting compounds. r²SCAN had the right sign for 0 of 2 guests that mechanical tests find to strengthen NiAl's boundaries, or for 2 of 2 with the guest left where the cut finds it. No other compound was checked."], "members": [{"member": "Σ3 (112)[1-10] symmetric tilt boundary", "note": "In r²SCAN, on the faces, the final single point has forces of up to 0.55 eV/Å, so the form may lie somewhat lower. So its faces are metastable, and the value of a guest that disturbs them is unsure by up to about 0.9 eV.", "r²SCAN": -1.49, "PBEsol": -1.32, "RPBE": -1.4}, {"member": "Σ9 (221)[1-10] symmetric tilt boundary", "r²SCAN": -0.02, "PBEsol": 0.01, "RPBE": 0.02}, {"member": "Σ11 (113)[1-10] symmetric tilt boundary", "note": "A form that counts on the faces moves three or more of the host's atoms by over 0.6 Å in this narrow cell, so its energy may depend on the coverage. In r²SCAN, on the faces, the cell without the guest is magnetic, which may be an artefact. So its faces are metastable, and the value of a guest that disturbs them is unsure by up to about 0.6 eV.", "r²SCAN": -0.64, "PBEsol": -0.6, "RPBE": -0.82}, {"member": "Σ5 (310)[001] symmetric tilt boundary", "note": "In r²SCAN and RPBE, on the faces, the cell without the guest is magnetic, which may be an artefact. So its faces are metastable, and the value of a guest that disturbs them is unsure by up to about 0.6 eV. ", "r²SCAN": -0.16, "PBEsol": -0.25, "RPBE": -0.3}], "agreement": {"margin": 0.05, "all methods": {"on_each_member's_sign": {"agree": 3, "disagree": 0, "too_close_to_tell": 1}, "on_each_pair's_order": {"agree": 6, "disagree": 0}}, "PBEsol against r²SCAN": {"on_each_member's_sign": {"agree": 3, "disagree": 0, "too_close_to_tell": 1}, "on_each_pair's_order": {"agree": 6, "disagree": 0}, "mean_difference": 0.0375, "mean_absolute_difference_as_percent_of_the_mean_size": 14.3, "mean_absolute_difference_in_changes_between_members_as_percent_of_their_mean_size": 16.2}, "RPBE against r²SCAN": {"on_each_member's_sign": {"agree": 3, "disagree": 0, "too_close_to_tell": 1}, "on_each_pair's_order": {"agree": 6, "disagree": 0}, "mean_difference": -0.0475, "mean_absolute_difference_as_percent_of_the_mean_size": 19.5, "mean_absolute_difference_in_changes_between_members_as_percent_of_their_mean_size": 20.2}}}]}